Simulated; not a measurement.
{"formula": "C22H18CuEr2N2O18", "space_group": "P-1", "property": "refractive index and optical absorption", "method": {"name": "r²SCAN+rVV10 by independent particles, moved to HSE06's gap, without excitons, local fields, phonons or spin–orbit coupling", "program": "our DFT code", "known_error": "We have no test on magnets or with 4f electrons held in the core, and in our tests on 54 other crystals with direct gaps over 1.2 eV, it missed the refractive index measured below the gap by 3% on average."}, "notes": ["The onsets share the error of HSE06's gap. In our tests on nine magnetic oxides of copper, HSE06's gap was always wider than the measured one, by 1.4 eV on average.", "Coordinates of k are in the reciprocal axes of the conventional cell.", "The remaining notes are on the crystal's structure and ground state.", "Er is calculated as trivalent, with its 4f electrons held in the core, so their moment and levels are left out. Its PAW file is pslibrary's, regenerated with an added f projector that was set by agreement with VASP.", "r²SCAN binds monovalent Cu in oxides too weakly against divalent Cu and the metal, by about 0.1 eV for each Cu atom in our test against measurement. So it makes Cu₂O unstable against CuO and Cu, though the real one is stable.", "Without a U, the gap in r²SCAN+rVV10 of a compound with moments on an open d shell can be several times too narrow.", "r²SCAN+rVV10 can choose the wrong magnetic order, or give one to a crystal that really has none."], "caution": "Some of these results are doubtful; see the notes after them.", "values": {"refractive_index_at_long_wavelengths": 1.68, "electronic_permittivity": 2.82, "refractive_index_at_589_nm": 1.7, "refractive_index_at_589_nm_by_polarisation": {"at 39° from c": 1.56, "at 14° from b": 1.73, "at 47° from a": 1.8}, "birefringence_at_long_wavelengths": 0.22, "birefringence_at_589_nm": 0.238, "abbe_number": 39, "onset_of_direct_absorption_at_1_per_μm_eV": 4.7, "onset_above_band_gap_eV": 0.58, "onset_of_direct_absorption_at_10_per_μm_eV": 5.49, "direct_absorption_at_589_nm_per_μm": 0, "efficiency_of_an_ideal_solar_cell_0.5_μm_thick_by_direct_absorption_percent": 0.0}, "structure": {"cell": {"a": 6.474, "b": 8.035, "c": 12.652, "alpha": 101.35, "beta": 88.28, "gamma": 103.94}, "sites": [["N", "2i", 0.2045, 0.8924, 0.0528], ["H", "2i", -0.0016, 0.9393, 0.3867], ["H", "2i", 0.0637, 0.6379, 0.9859], ["H", "2i", 0.0826, 0.2117, 0.3072], ["H", "2i", 0.1313, 0.8425, 0.2788], ["H", "2i", 0.1295, 0.3047, 0.4306], ["H", "2i", 0.2137, 0.8622, 0.5211], ["H", "2i", 0.3839, 0.9657, 0.4301], ["H", "2i", 0.339, 0.5206, 0.0659], ["H", "2i", 0.3583, 0.2669, 0.829], ["Er", "2i", 0.454, 0.5858, 0.6489], ["Cu", "1a", 0, 0, 0], ["C", "2i", 0.0769, 0.8322, 0.3601], ["C", "2i", 0.09, 0.3357, 0.6467], ["C", "2i", 0.1955, 0.7219, 0.036], ["C", "2i", 0.2598, 0.8485, 0.4368], ["C", "2i", 0.2921, 0.9215, 0.7733], ["C", "2i", 0.3488, 0.1947, 0.1169], ["C", "2i", 0.3497, 0.6597, 0.0788], ["C", "2i", 0.3574, 0.6941, 0.4089], ["C", "2i", 0.3619, 0.0095, 0.1132], ["C", "2i", 0.4761, 0.0428, 0.8416], ["C", "2i", 0.4831, 0.2215, 0.8615], ["O", "2i", 0.1089, 0.9294, 0.8019], ["O", "2i", 0.1212, 0.4142, 0.5673], ["O", "2i", 0.2069, 0.3958, 0.7303], ["O", "2i", 0.2067, 0.2157, 0.0576], ["O", "2i", 0.1944, 0.2578, 0.3635], ["O", "2i", 0.3356, 0.827, 0.6865], ["O", "2i", 0.3406, 0.6051, 0.3156], ["O", "2i", 0.4645, 0.6544, 0.4806], ["O", "2i", 0.4776, 0.3187, 0.1734]], "relaxed_in": "r²SCAN+rVV10", "starting_structure": "a measured one from the Crystallography Open Database"}, "ground_state": {"method": "r²SCAN+rVV10", "program": "our DFT code", "energy_above_hull_meV_per_atom": 156, "magnetic_order_without_4f_moments": "ferromagnetic", "kind_of_order_is_decided_in_this_method": false}, "notes_on_the_results": {"notes": ["Every transition is moved up by 1.88 eV, which makes the least direct gap 4.14 eV, as in HSE06. That is also its band gap, to within 0.02 eV.", "The transition across r²SCAN+rVV10's least direct gap, at the zone-boundary point k = (0.5, −0.5, 0.5), is forbidden or nearly so: its Kane energy 2|p|²/m is under 0.01 eV. The first transition at that point whose mean Kane energy is 1 eV or more lies 1.72 eV higher.", "Direct absorption that is under 1 per μm, but can still matter in a thick piece, begins at the least direct gap of 4.14 eV.", "Some polarisation reaches 1 per μm at 4.14 eV, but from 4.22 to 4.67 eV none does, and only at 5.11 eV do they all. The first polarisation lies at 21° from a and the last at 27° from b, 80° apart. In between, the strongest absorption falls back to 0.00 per μm, at 4.30 eV.", "Up to 11 eV, the mean ε₂, smoothed by 0.1 eV, has peaks of 2.3 at 6.7 eV and 2.3 at 8.8 eV.", "In a magnet one shift for all transitions is crude, and those within an ion's own shell, which colour many such crystals, are missing. Local fields would lower the index and the absorption most for light polarised perpendicular to its layers. In our tests on four layered semiconductors, that index less the one within the layers was 0.2 to 0.6 too high, so a large birefringence may be half the real one, and a small one many times too small or of the wrong sign. The 4f electrons of Er are held in the core, so every transition from or to them is missing, and the real crystal can absorb light below these onsets.", "A weaker band lies below the main absorption, and the onset at 1 per μm may be either's.", "The remaining notes are on the crystal's structure and ground state.", "The crystal's relaxation moved far from the starting structure.", "The magnetic order is undecided, since the lowest states are too close to rank with confidence."]}, "run_times": {"this_property": ["Our DFT code, HSE06 single point with band energies (63 atoms, 18 k-points, bands at 7 k-points, spin-polarised): 25 min on 32 vCPUs (AMD EPYC).", "Our DFT code, r²SCAN+rVV10 single point with independent-particle optics (63 atoms, 72 k-points, 295 bands, k·p interpolation between the k-points, spin-polarised): 4.1 min on 16 vCPUs (AMD EPYC).", "Our DFT code, r²SCAN+rVV10 single point with independent-particle optics (63 atoms, 72 k-points, 1 k-point for the optics, 92 empty bands, spin-polarised): 3.6 min on 16 vCPUs (AMD EPYC).", "Together these used 15 vCPU-hours."]}}